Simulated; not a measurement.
{"formula": "Ba3Rh2Sn2", "space_group": "Pbcm", "property": "Bader charges", "method": {"name": "r²SCAN, with Bader's analysis of the density", "program": "our DFT code", "known_error": "In our tests on over 100 crystals, our DFT code's and VASP's mean charges of an element differed by 0.01 e in the median, and by about 0.3 e at most, in perchlorates, where our DFT code's match a calculation with all the electrons."}, "notes": ["Sites are numbered by element in the order of the structure's list, and are given only where an element's atoms differ by 0.05 e or more.", "A Bader charge is not an oxidation state: in a salt it's usually smaller, and in an alloy it also counts how the atoms share the space.", "Our own script averages the atoms' charges, and gives any maximum of the density on a bond between two like atoms of a non-metal or metalloid to those atoms.", "Electrons between the atoms, as in an electride, count as an atom's unless the density has a maximum there.", "The values leave out spin–orbit coupling."], "values": {"mean_charges_e": {"Ba": 1.13, "Rh": -1.04, "Sn": -0.66}, "charges_of_unlike_sites_e": {"Sn1": -0.36, "Sn2": -0.95}, "mean_basin_volumes_Å3": {"Ba": 28.9, "Rh": 27.1, "Sn": 34.7}}, "structure": {"cell": {"a": 6.578, "b": 8.82, "c": 14.497}, "sites": [["Ba", "4d", 0.1521, 0.2278, 0.25], ["Ba", "8e", 0.344, 0.602, 0.5916], ["Rh", "8e", 0.1224, 0.5313, 0.0867], ["Sn", "4c", 0.1127, 0.25, 0], ["Sn", "4d", 0.3224, 0.5852, 0.25]], "relaxed_in": "r²SCAN", "starting_structure": "a calculated one from the Alexandria database"}, "ground_state": {"method": "r²SCAN", "program": "our DFT code", "energy_above_hull_meV_per_atom": 15, "magnetic_order": "none"}, "run_times": {"this_property": ["Our DFT code, r²SCAN single point with Bader charges (28 atoms, 120 k-points): 75 s on 16 vCPUs (Intel Xeon)."]}}